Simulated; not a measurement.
{"formula": "Ru2MoGa", "space_group": "Fm-3m", "property": "relaxed structure and formation energy", "method": {"name": "r²SCAN", "program": "dft", "known_error": "On alloys and other crystals with few anions or none in our tests, it missed measured formation enthalpies by 0.05 eV per atom and volumes by 1.5% on average. Its competing phases and elements may have used any of our builds. Put on one zero, their energies agreed within 0.13 meV per atom in nine of ten, but about one magnetic run in fifty ended in another state."}, "notes": ["A learned potential took the relaxation's first steps, and DFT finished it. No distortion of lower symmetry was looked for, except any that an order of spins or orbitals brings, so the crystal may be unstable against one.", "The hull is built from a list of measured and predicted phases of these elements, in the same method. Most of those were relaxed by a learned potential and then loosely by DFT, which in a few left the potential's cell as it was.", "In our tests the cohesive energies of 22 transition metals missed by 0.4 eV per atom on average, and a compound carries its elements' errors in proportion.", "The states at the Fermi level are averaged over about 0.1 eV.", "The formation energy is relative to hcp Ru, bcc Mo and α-Ga.", "Our list of phases has no other structure of this formula, so none was compared.", "r²SCAN can give a metal moments that are too large, or that the real one lacks, and can choose the wrong order."], "structure": {"cell": {"a": 6.095}, "sites": [["Ru", "8c", 0.25, 0.25, 0.25], ["Mo", "4a", 0, 0, 0], ["Ga", "4b", 0.5, 0.5, 0.5]], "relaxed_in": "r²SCAN", "before_relaxation": {"source": "a calculated one from the Alexandria database", "space_group": "Fm-3m", "cell": {"a": 6.146}, "sites": [["Ru", "8c", 0.25, 0.25, 0.25], ["Mo", "4a", 0, 0, 0], ["Ga", "4b", 0.5, 0.5, 0.5]]}}, "values": {"formation_energy_eV_per_atom": -0.173, "energy_above_hull_meV_per_atom": 63, "cohesive_energy_eV_per_atom": 5.44, "band_gap_eV": 0.0, "states_at_fermi_level_per_eV_per_atom": 0.54, "unenhanced_sommerfeld_coefficient_mJ_per_K2_per_mol_of_atoms": 1.28, "density_g_per_cm3": 10.79, "volume_Å3_per_atom": 14.15, "magnetic_order": "antiferromagnetic", "kind_of_order_is_decided_in_this_method": true, "net_moment_μB_per_formula_unit": 0.0, "dimensions_of_bonding": 3, "is_polar": false, "nearest_neighbours_Å": {"Ru–Ga": 2.64, "Ru–Mo": 2.64}, "neighbours": {"Ru": "4 Ga at 2.64 Å, 4 Mo at 2.64 Å and 6 Ru at 3.05 Å", "Mo": "8 Ru at 2.64 Å and 6 Ga at 3.05 Å", "Ga": "8 Ru at 2.64 Å and 6 Mo at 3.05 Å"}, "lowest_mixture_of_other_formulas": [{"formula": "MoRu4Ga3", "space_group": "I4/mmm", "share_of_atoms": 0.667, "formation_energy_eV_per_atom": -0.337, "structure_is_from": "Alexandria"}, {"formula": "MoRu3", "space_group": "P6_3/mmc", "share_of_atoms": 0.222, "formation_energy_eV_per_atom": -0.05, "structure_is_from": "the Materials Project"}, {"formula": "Mo", "share_of_atoms": 0.111}], "energy_above_that_mixture_meV_per_atom": 63}, "notes_on_the_results": {"notes": ["The relaxed crystal is itself among the listed phases, one built by analogy with a form of Ru₂CrGa."]}, "run_times": {"relaxation_and_ground_state": ["The learned potential PET-MAD, first guess at the structure, which DFT may not use (4 atoms): 14 s on 4 vCPUs (AMD EPYC).", "r²SCAN single point, 7 runs: from 6 s (4 atoms, 6×6×6 k-mesh, spin-polarised) to 24 s (16 atoms, 128 k-points, spin-polarised, light settings) on 4 vCPUs (Intel Xeon), summing to 80 s.", "r²SCAN single point (8 atoms, 2,048 k-points, spin-polarised): 26 s on 16 vCPUs (Intel Xeon).", "r²SCAN relaxation (4 atoms, 9×9×9 k-mesh, spin-polarised, 5 steps): 10 s on 4 vCPUs (Intel Xeon).", "r²SCAN relaxation, 2 runs (spin-polarised, 4 steps): 10 s (4 atoms, 16×16×16 k-mesh) and 27 s (8 atoms, 2,048 k-points) on 16 vCPUs (Intel Xeon).", "r²SCAN single point with band energies (8 atoms, 2,048 k-points, bands at 193 k-points, spin-polarised): 24 s on 16 vCPUs (Intel Xeon).", "Together these used 30 vCPU-minutes."]}}